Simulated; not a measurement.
{"series": "Zr through openings in monolayer 1T-ZrS₂", "what_changes": "the opening", "about": "These values are gathered from the members' own records, and the series may have further members that aren't given here. A pair of members is compared in the methods that have both. The methods disagree on it if two put it in opposite orders, each by more than any stated margin, and it's otherwise too close to tell if one is within that margin. Signs are counted likewise. A percentage is null where the mean size is within the margin. Agreement between methods doesn't show that they're right.", "quantities": [{"quantity": "the barrier for one neutral atom to pass through, from where it lands on the upper face (0 where it falls into the opening; a low one can hide a deep trap, as it leaves out the energy to get away), in eV", "methods_and_checks": ["Plane-wave PAW DFT in our DFT code, on a neutral, free-standing sheet. r²SCAN+rVV10 (in TaS₂ and NbS₂, rev-vdW-DF2) relaxed the minima and paths, which the learned potential PET-MAD-S 1.6 proposed, and the other functionals are single points at its structures. The barriers are unchecked, as we found no measured one for a metal's passage through a known opening. Against related measurements, mostly on supported sheets or bulk crystals, r²SCAN+rVV10 missed two of our marks. Taking a top under the free atom's energy plus 0.3 eV as passable, it gave 4 of 5 reported outcomes (3 of them inferred with DFT's help), but not the only one that was blocked, Au at bilayer silica. For K on graphene it gave a binding 46% (0.46 eV) stronger, and a height just over 7% lower, than those on graphite, against marks of 25% and 7%. It met our marks on 6 bond lengths in graphene's holes (1.2% off on average; 4 are EXAFS fits of N-doped carbon powders) and on adatoms' sites and magnetism (5 of 6 right, but not Co's site). The search can miss a lower path or minimum. A second one, with other random starts and twice the effort, moved 5 of 58 random cases' barriers by over 0.1 eV: one down by 0.4 eV (53%), and four up by 8 to 14%. Another learned potential led DFT to a barrier over 0.1 eV lower in 2 of 27 (by 4 to 5%), and to such a deeper minimum in 1 of 28 (by 7% of its binding). Cells about twice as large moved 10 barriers by 0.05 eV on average (1.5% of their mean, but 45% of the smallest), and their binding energies by up to 7%, though the cases that depend most on the k-mesh weren't among them. In 4 cases VASP, on the same structures, differed by up to 0.02 eV in the barrier (at most 8%) and up to 0.13 eV in the binding energy (29% of that one)."]}, {"quantity": "the atom's binding energy in the deepest minimum that was found at the opening with the sheet's atoms in their places, from the free atom (positive where it binds), in eV", "methods_and_checks": ["Plane-wave PAW DFT in our DFT code, on a neutral, free-standing sheet. r²SCAN+rVV10 (in TaS₂ and NbS₂, rev-vdW-DF2) relaxed the minima and paths, which the learned potential PET-MAD-S 1.6 proposed, and the other functionals are single points at its structures. The barriers are unchecked, as we found no measured one for a metal's passage through a known opening. Against related measurements, mostly on supported sheets or bulk crystals, r²SCAN+rVV10 missed two of our marks. Taking a top under the free atom's energy plus 0.3 eV as passable, it gave 4 of 5 reported outcomes (3 of them inferred with DFT's help), but not the only one that was blocked, Au at bilayer silica. For K on graphene it gave a binding 46% (0.46 eV) stronger, and a height just over 7% lower, than those on graphite, against marks of 25% and 7%. It met our marks on 6 bond lengths in graphene's holes (1.2% off on average; 4 are EXAFS fits of N-doped carbon powders) and on adatoms' sites and magnetism (5 of 6 right, but not Co's site). The search can miss a lower path or minimum. A second one, with other random starts and twice the effort, moved 5 of 58 random cases' barriers by over 0.1 eV: one down by 0.4 eV (53%), and four up by 8 to 14%. Another learned potential led DFT to a barrier over 0.1 eV lower in 2 of 27 (by 4 to 5%), and to such a deeper minimum in 1 of 28 (by 7% of its binding). Cells about twice as large moved 10 barriers by 0.05 eV on average (1.5% of their mean, but 45% of the smallest), and their binding energies by up to 7%, though the cases that depend most on the k-mesh weren't among them. In 4 cases VASP, on the same structures, differed by up to 0.02 eV in the barrier (at most 8%) and up to 0.13 eV in the binding energy (29% of that one)."], "members": [{"member": "no defect", "note": "The finer k-mesh moved r²SCAN+rVV10's binding energy from 5.85 to 5.39 eV, so it probably depends on the cell's size too.", "r²SCAN+rVV10": 5.39, "HSE06+rVV10": 5.57, "rev-vdW-DF2": 5.96, "RPBE": 5.26}, {"member": "one S vacancy in the upper face", "r²SCAN+rVV10": 5.95, "HSE06+rVV10": 6.37, "rev-vdW-DF2": 6.44, "RPBE": 5.72}, {"member": "two S vacancies, one in each face and as close as they can be", "note": "In its deepest minimum the guest has opened a bond of the sheet, and pushed one Zr 2.9 Å from its site. That minimum still counts, as each atom keeps at least half of its bonds. ", "r²SCAN+rVV10": 6.15, "HSE06+rVV10": 6.57, "rev-vdW-DF2": 6.73, "RPBE": 6.04}], "agreement": {"margin": 0.1, "all methods": {"on_each_member's_sign": {"agree": 3, "disagree": 0}, "on_each_pair's_order": {"agree": 3, "disagree": 0}}, "HSE06+rVV10 against r²SCAN+rVV10": {"on_each_member's_sign": {"agree": 3, "disagree": 0}, "on_each_pair's_order": {"agree": 3, "disagree": 0}, "mean_difference": 0.34, "mean_absolute_difference_as_percent_of_the_mean_size": 5.8, "mean_absolute_difference_in_changes_between_members_as_percent_of_their_mean_size": 31.6}, "rev-vdW-DF2 against r²SCAN+rVV10": {"on_each_member's_sign": {"agree": 3, "disagree": 0}, "on_each_pair's_order": {"agree": 3, "disagree": 0}, "mean_difference": 0.547, "mean_absolute_difference_as_percent_of_the_mean_size": 9.4, "mean_absolute_difference_in_changes_between_members_as_percent_of_their_mean_size": 11.8}, "RPBE against r²SCAN+rVV10": {"on_each_member's_sign": {"agree": 3, "disagree": 0}, "on_each_pair's_order": {"agree": 3, "disagree": 0}, "mean_difference": -0.157, "mean_absolute_difference_as_percent_of_the_mean_size": 2.7, "mean_absolute_difference_in_changes_between_members_as_percent_of_their_mean_size": 15.8}}}]}